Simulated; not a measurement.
{"material": "amorphous SiO₂/largely crystalline HfO₂ with an oxide layer of Ba, at 3.6×10¹⁴ cations/cm²", "family": "thinner and thicker dipole layers between amorphous silica and largely crystalline hafnia", "design": {"dopant": "Ba", "codopant": null, "share": 50, "cations": 4}, "added_cations_1e14_per_cm2": {"Ba": 3.63}, "method": "Learned potentials made this structure. NEP89 quenched the two films, and PET-MAD relaxed them, and then, with every mass set to 25 u, melted the middle of the stack at 5000 K, held it at 3200 K for 4.5 ps, cooled it to 1400 K in 9 ps and then to 100 K, and relaxed it. r²SCAN at 500 eV (PAW, Γ point, dipole correction) then relaxed it for up to 12 steps, towards 0.12 eV/Å. Atoms tagged 0 stayed where the potentials put them, and those tagged 2 moved as one body. The undoped stacks' and crystalline oxides' values were calculated beforehand in the DFT code, with the same PAW files. A threshold shift is the vacuum step of a blank, which is the same stack with a layer of HfO₂, less this stack's. The blank's layer has as many cations as this one. What HSE06 adds to the blank is taken from a blank with eight. No cell was tested for whether bonds still join the silica to the hafnia.", "check_against_measurements": "At this dose the method failed its check. With La, Al and Y, mean shifts from the blank were 0.165 V off, where predicting no shift gives 0.166, though the three came out in the measured order. From the stack with no layer, which wasn't the check's zero, they were 0.05 V off. The measured values were interpolated or scaled from other doses, and the other elements and quantities are unchecked at this one. No measured shift was compared for Ba.", "limits": "There is no silicon channel, gate metal or fixed charge, and the layer was put at the interface by hand. The potentials have no explicit long-range electrostatics. PET-MAD's energies favour large dipoles more than r²SCAN's do, so it probably exaggerates differences between layers. The slab's free faces can set its gap. The melt's height is fixed by an assumed volume for each oxide, which the added thickness mostly repeats.", "note": "This is one small glass. Its step scatters from glass to glass by 0.6 to 1.2 V, depending on the layer, so only the mean of many is a prediction. A state's shares are as the DFT code divides it among the atoms, and another division would give other shares.", "zero_of_the_shifts": "The blank only adds HfO₂ to HfO₂, which should shift nothing, yet its vacuum step lies 0.21 ± 0.05 V from that of the stack with no layer, for an unknown cause. So the zero of these shifts is unsure by about that much, and those from the blank were mostly more negative than the measured ones.", "threshold_shift_of_all_cells_V": {"mean": -0.871, "standard_error": 0.087, "cells": 127, "mean_from_the_stack_with_no_layer": -0.658}, "r2SCAN": {"vacuum_step_hafnia_less_silica_eV": -0.685, "slab_gap_eV": 4.212, "highest_filled_state_shares": {"O": 0.94, "Si": 0.0, "Hf": 0.05, "Ba": 0.01}, "lowest_empty_state_shares": {"O": 0.6, "Si": 0.36, "Hf": 0.01, "Ba": 0.04}, "threshold_shift_V": -0.008, "largest_force_left_eV_per_angstrom": 0.191, "dopants": {"Ba": {"effective_coordination_number": 5.0, "oxygen_bond_angstrom": 2.699, "share_of_its_oxygens_on_Si": 0.43, "share_of_its_oxygens_on_Hf": 0.71}}, "Si_O_Si_bridges": 45, "oxygens_on_one_Si": 6, "O_O_bonds": 0}, "structure_from_the_learned_potentials": {"cell_angstrom": [10.5, 10.5, 28.0], "elements": "O Si O O Si O O O O O O O Si Si O O Si Si O O Si O O O O O O Si Si O Si Si O Si Si Si O Si O O O Si Si O O O O O Si Si O O Si Si O O O O O O Si O O O O Si O O O O Si O O O O Hf O O Hf O O O O O O O Hf O O O O O O Hf O O O O Hf O O O Hf Hf O O Hf Hf O O O O O O O O Hf O Hf O Hf Hf O Hf O Hf O Hf O Hf Hf O Hf O O Hf O Hf Hf O O Hf O Hf Ba Ba O Ba O O O Ba", "tags": "11101010001001110000010010011111101100010101111100010010000101001011001012222211221111222121212211221211112221111112122212222121211121212221121111111111", "positions_angstrom": [[2.154, 6.547, 9.218], [2.602, 9.638, 11.756], [9.081, 0.223, 11.437], [10.174, 3.996, 5.188], [6.852, 2.774, 12.355], [6.128, 1.006, 5.666], [5.626, 1.225, 10.158], [4.032, 7.667, 8.289], [0.287, 7.834, 7.504], [8.171, 8.088, 7.853], [6.137, 1.274, 12.596], [9.475, 1.37, 5.579], [5.433, 10.312, 6.56], [2.927, 5.035, 9.283], [9.956, 8.725, 9.89], [8.038, 2.674, 11.248], [9.619, 8.668, 8.253], [2.504, 10.096, 6.821], [2.319, 4.42, 5.566], [2.261, 8.677, 6.019], [0.765, 8.012, 5.959], [6.996, 7.142, 9.967], [1.303, 0.606, 6.449], [10.314, 9.224, 5.348], [10.24, 8.848, 12.731], [5.412, 8.695, 6.242], [7.575, 3.194, 5.49], [0.751, 9.141, 14.027], [5.423, 0.292, 11.478], [4.229, 5.186, 10.229], [6.584, 7.657, 11.493], [8.978, 1.581, 10.54], [10.07, 4.494, 9.856], [4.936, 7.294, 6.985], [4.731, 5.16, 11.778], [0.593, 3.564, 10.699], [6.409, 2.52, 7.792], [6.594, 1.3, 8.853], [6.242, 6.45, 7.432], [2.02, 3.881, 9.997], [8.523, 5.543, 8.412], [10.216, 9.589, 11.266], [10.264, 0.127, 6.233], [8.144, 1.174, 9.227], [0.553, 3.8, 12.263], [3.818, 0.212, 11.873], [5.358, 6.67, 12.002], [7.704, 7.622, 12.619], [9.132, 2.937, 5.896], [0.816, 5.0, 5.82], [6.099, 10.469, 8.043], [2.982, 8.489, 10.684], [6.217, 2.586, 6.167], [9.75, 4.507, 8.285], [2.266, 9.063, 13.278], [9.269, 3.171, 7.5], [0.504, 5.069, 7.418], [4.152, 6.164, 6.108], [0.719, 6.55, 5.256], [5.993, 9.27, 11.423], [3.755, 4.588, 6.339], [3.615, 4.894, 12.888], [2.544, 9.824, 8.414], [3.454, 4.271, 7.903], [1.209, 10.28, 11.232], [7.463, 6.754, 8.425], [5.853, 3.951, 11.89], [10.489, 2.077, 10.291], [3.888, 0.28, 6.419], [4.923, 3.544, 5.84], [2.765, 8.142, 9.109], [9.679, 10.195, 7.695], [4.101, 0.704, 19.17], [2.784, 2.472, 20.792], [0.058, 2.464, 20.987], [4.188, 7.714, 21.282], [2.816, 0.715, 22.743], [8.068, 0.716, 22.744], [10.308, 7.757, 16.904], [6.558, 9.346, 17.321], [0.052, 5.96, 20.991], [8.062, 4.215, 22.758], [1.493, 3.98, 18.515], [4.316, 2.499, 17.229], [3.626, 5.67, 17.002], [9.162, 4.252, 19.079], [9.435, 4.211, 21.283], [2.812, 4.212, 22.753], [0.377, 0.709, 22.802], [0.536, 10.479, 14.896], [2.775, 5.958, 20.795], [6.27, 5.914, 18.339], [8.025, 5.958, 20.797], [8.329, 2.355, 18.728], [8.034, 2.474, 20.797], [0.058, 9.459, 20.983], [8.61, 6.76, 16.735], [0.827, 6.175, 17.566], [1.525, 2.463, 22.375], [8.064, 7.712, 22.748], [1.587, 0.787, 18.627], [5.623, 7.718, 22.812], [8.153, 5.97, 18.534], [0.377, 4.034, 16.697], [1.204, 9.113, 17.505], [1.474, 2.264, 16.515], [4.188, 4.215, 21.282], [6.776, 2.466, 22.379], [5.304, 9.463, 20.991], [6.975, 3.377, 17.715], [9.427, 0.607, 19.12], [6.608, 1.252, 15.809], [1.277, 4.698, 15.117], [3.96, 4.244, 19.181], [5.897, 4.367, 15.563], [0.373, 7.712, 22.807], [5.206, 4.474, 17.431], [5.628, 0.715, 22.805], [9.44, 7.71, 21.279], [5.621, 4.215, 22.811], [8.021, 9.613, 18.594], [4.194, 0.717, 21.279], [2.812, 7.711, 22.75], [6.772, 5.964, 22.382], [5.309, 2.467, 20.99], [7.43, 3.134, 15.665], [5.301, 5.966, 20.996], [2.871, 9.557, 18.565], [2.782, 9.462, 20.794], [2.563, 5.821, 18.66], [0.324, 0.586, 17.041], [7.659, 3.177, 13.67], [1.524, 9.459, 22.375], [3.907, 9.919, 16.926], [8.034, 9.462, 20.795], [2.775, 2.423, 18.543], [0.37, 4.21, 22.809], [9.445, 0.711, 21.277], [6.774, 9.463, 22.377], [6.901, 0.876, 18.805], [9.236, 9.621, 16.897], [1.52, 5.959, 22.379], [9.072, 7.774, 19.075], [5.428, 0.639, 17.368], [9.406, 5.481, 13.499], [2.349, 2.804, 13.869], [9.402, 2.105, 17.0], [3.141, 6.556, 14.719], [9.091, 4.304, 15.776], [3.434, 7.669, 19.082], [0.501, 7.812, 14.95], [7.548, 9.484, 14.816]]}, "structure_after_r2SCAN": {"cell_angstrom": [10.5, 10.5, 28.0], "elements": "O Si O O Si O O O O O O O Si Si O O Si Si O O Si O O O O O O Si Si O Si Si O Si Si Si O Si O O O Si Si O O O O O Si Si O O Si Si O O O O O O Si O O O O Si O O O O Si O O O O Hf O O Hf O O O O O O O Hf O O O O O O Hf O O O O Hf O O O Hf Hf O O Hf Hf O O O O O O O O Hf O Hf O Hf Hf O Hf O Hf O Hf O Hf Hf O Hf O O Hf O Hf Hf O O Hf O Hf Ba Ba O Ba O O O Ba", "tags": "11101010001001110000010010011111101100010101111100010010000101001011001012222211221111222121212211221211112221111112122212222121211121212221121111111111", "positions_angstrom": [[2.172, 6.561, 9.243], [2.696, 9.703, 11.679], [9.185, 0.302, 11.388], [10.174, 3.996, 5.188], [7.012, 2.853, 12.234], [6.128, 1.006, 5.666], [5.615, 1.256, 10.129], [4.032, 7.667, 8.289], [0.287, 7.834, 7.504], [8.171, 8.088, 7.853], [6.264, 1.379, 12.514], [9.475, 1.37, 5.579], [5.433, 10.312, 6.56], [2.964, 5.053, 9.288], [9.998, 8.746, 9.868], [8.071, 2.732, 11.013], [9.619, 8.668, 8.253], [2.504, 10.096, 6.821], [2.319, 4.42, 5.566], [2.261, 8.677, 6.019], [0.765, 8.012, 5.959], [6.944, 7.157, 9.926], [1.303, 0.606, 6.449], [10.314, 9.224, 5.348], [10.325, 8.862, 12.621], [5.412, 8.695, 6.242], [7.575, 3.194, 5.49], [0.872, 9.127, 13.882], [5.505, 0.354, 11.476], [4.314, 5.203, 10.17], [6.592, 7.672, 11.449], [9.032, 1.595, 10.406], [10.124, 4.517, 9.843], [4.936, 7.294, 6.985], [4.806, 5.172, 11.722], [0.636, 3.532, 10.645], [6.409, 2.52, 7.792], [6.594, 1.3, 8.853], [6.242, 6.45, 7.432], [2.078, 3.896, 10.002], [8.523, 5.543, 8.412], [10.303, 9.655, 11.198], [10.264, 0.127, 6.233], [8.144, 1.078, 9.171], [0.577, 3.662, 12.214], [3.902, 0.275, 11.863], [5.342, 6.724, 11.989], [7.771, 7.55, 12.497], [9.132, 2.937, 5.896], [0.816, 5.0, 5.82], [6.099, 10.469, 8.043], [3.084, 8.532, 10.646], [6.217, 2.586, 6.167], [9.75, 4.507, 8.285], [2.379, 9.071, 13.161], [9.269, 3.171, 7.5], [0.504, 5.069, 7.418], [4.152, 6.164, 6.108], [0.719, 6.55, 5.256], [6.071, 9.319, 11.452], [3.755, 4.588, 6.339], [3.657, 4.835, 12.77], [2.544, 9.824, 8.414], [3.454, 4.271, 7.903], [1.3, 10.339, 11.154], [7.463, 6.754, 8.425], [6.019, 4.065, 11.86], [10.532, 2.087, 10.09], [3.888, 0.28, 6.419], [4.923, 3.544, 5.84], [2.778, 8.157, 9.101], [9.679, 10.195, 7.695], [4.258, 0.562, 18.75], [2.951, 2.303, 20.367], [0.226, 2.295, 20.562], [4.356, 7.544, 20.857], [2.984, 0.546, 22.318], [8.235, 0.546, 22.318], [10.415, 7.695, 16.664], [6.615, 9.172, 16.981], [0.219, 5.791, 20.566], [8.229, 4.045, 22.333], [1.612, 3.873, 18.296], [4.337, 2.33, 16.762], [3.642, 5.467, 16.576], [9.322, 4.056, 18.63], [9.602, 4.042, 20.857], [2.98, 4.043, 22.328], [0.545, 0.54, 22.377], [0.667, 10.469, 14.72], [2.943, 5.789, 20.37], [6.444, 5.751, 17.715], [8.193, 5.789, 20.372], [8.374, 2.191, 18.35], [8.202, 2.305, 20.372], [0.226, 9.289, 20.558], [8.68, 6.95, 16.076], [0.831, 6.059, 17.361], [1.693, 2.294, 21.949], [8.232, 7.542, 22.322], [1.737, 0.611, 18.372], [5.791, 7.549, 22.387], [8.321, 5.746, 17.766], [0.331, 3.891, 16.651], [1.341, 9.03, 17.146], [1.525, 2.178, 16.392], [4.356, 4.045, 20.857], [6.944, 2.297, 21.954], [5.472, 9.294, 20.565], [6.894, 3.081, 17.428], [9.564, 0.492, 18.691], [6.756, 1.091, 15.462], [1.056, 4.574, 14.99], [4.107, 4.093, 18.756], [5.978, 4.083, 15.15], [0.541, 7.543, 22.382], [5.253, 4.3, 16.982], [5.795, 0.546, 22.38], [9.607, 7.54, 20.854], [5.788, 4.045, 22.386], [8.096, 9.426, 18.208], [4.361, 0.547, 20.853], [2.98, 7.542, 22.324], [6.939, 5.794, 21.957], [5.477, 2.298, 20.564], [7.553, 2.944, 15.408], [5.469, 5.797, 20.571], [3.032, 9.415, 18.162], [2.95, 9.293, 20.369], [2.664, 5.682, 18.29], [0.402, 0.472, 16.836], [7.995, 3.179, 13.466], [1.692, 9.29, 21.949], [4.024, 9.8, 16.498], [8.202, 9.293, 20.37], [2.87, 2.276, 18.162], [0.538, 4.041, 22.383], [9.612, 0.542, 20.852], [6.942, 9.294, 21.951], [7.013, 0.663, 18.462], [9.343, 9.549, 16.584], [1.688, 5.789, 21.953], [9.199, 7.565, 18.565], [5.54, 0.517, 16.995], [9.512, 5.519, 13.503], [2.406, 2.738, 13.852], [9.442, 2.042, 16.56], [3.166, 6.601, 14.442], [8.885, 4.467, 16.06], [3.585, 7.514, 18.644], [0.689, 7.752, 14.723], [7.666, 9.21, 14.564]]}, "run_times": ["melt and quench of 2 cells with the learned potential PET-MAD, 64 runs (152 atoms): 2,449 to 5,325 s each on 4 vCPUs (AMD EPYC, Intel Xeon).", "r²SCAN relaxation, 127 runs (152 atoms): 85 to 1,193 s each on 16 vCPUs (AMD EPYC, Intel Xeon).", "HSE06 single point, 4 runs (152 atoms): 328 to 542 s each on 16 vCPUs (AMD EPYC)."]}